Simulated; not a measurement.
{"formula": "AgHgF4", "space_group": "I4/mcm", "property": "phonon spectrum", "method": {"name": "harmonic phonons by finite displacements in r²SCAN", "program": "The DFT code for the forces and phonopy 4.13 for the interpolation, with our own scripts for the force constants and sums", "known_error": "In our tests of r²SCAN on magnetic insulators, mostly with a U, the highest optical frequency at Γ, without any longitudinal shift, was typically 1% from the measured one and at worst 35% (17 crystals), and the entropy, which lacks the spins' part, up to 22% too low (4)."}, "notes": ["The force constants are from frozen waves at 4 distinct wavevectors, on a superlattice that is at least 11 Å across.", "The LO–TO splitting is from Born charges and ε∞ found by perturbation theory with PBEsol+U, on the crystal as relaxed in PBEsol+U, with a U of 5 eV on Ag, so the longitudinal modes and the highest frequency are less sure than the rest.", "The optical frequencies at Γ are without the shift of the longitudinal modes.", "The sums over the modes are given whether or not the crystal survives to each temperature, and leave out anharmonicity, thermal expansion and the spins' part.", "An instability between the calculated wavevectors could be missed, as could a weak one to a uniform strain.", "The Debye temperature is that of a Debye spectrum with the same mean frequency, and can lie far from the usual one, which rests on the sound waves.", "The dispersion's lines are in the reciprocal axes of the conventional cell, and run from Γ up to the wave that doubles the primitive cell. A point with * is interpolated, which is least sure for the lowest branches, and can make a real mode imaginary. At ζ = 0 the longitudinal modes have their shift for that direction.", "Wavevectors q are in the reciprocal axes of the conventional cell.", "The values leave out spin–orbit coupling.", "The remaining notes are on the crystal's structure and ground state.", "r²SCAN can choose the wrong magnetic order, or give one to a crystal that really has none."], "caution": "The crystal's structure or ground state is in some doubt; see the notes after the results.", "values": {"has_imaginary_modes": false, "highest_frequency_cm-1": 472, "optical_frequencies_at_gamma_cm-1": [69, 75, 82, 82, 87, 87, 114, 114, 130, 130, 131, 134, 137, 154, 174, 175, 175, 184, 184, 196, 203, 276, 276, 297, 346, 350, 350, 376, 379, 379, 390, 427, 432], "highest_longitudinal_frequency_at_gamma_cm-1": 446, "frequencies_at_zone_boundary_cm-1": {"q = (0, 0, 1)": [43, 43, 52, 52, 67, 82, 82, 94, 94, 94, 113, 116, 116, 116, 134, 154, 157, 184, 190, 194, 198, 198, 230, 230, 237, 237, 290, 290, 302, 344, 400, 407, 409, 428, 428, 472], "q = (1/2, 0, 1/2)": [52, 52, 63, 63, 79, 79, 92, 92, 103, 103, 113, 113, 139, 139, 152, 152, 172, 172, 194, 194, 201, 201, 219, 219, 258, 258, 304, 304, 328, 328, 380, 380, 421, 421, 439, 439], "q = (1/2, 1/2, 0)": [57, 57, 59, 63, 68, 75, 78, 96, 113, 119, 121, 124, 136, 153, 174, 178, 188, 188, 192, 192, 208, 215, 215, 230, 256, 257, 264, 276, 296, 374, 377, 387, 397, 422, 432, 444]}, "dispersion_cm-1": {"(ζ, 0, 0)": {"ζ = 0": [0, 0, 0, 69, 75, 82, 82, 87, 87, 114, 130, 130, 130, 131, 134, 137, 154, 174, 175, 184, 184, 187, 196, 203, 276, 297, 311, 346, 350, 350, 376, 379, 390, 422, 427, 432], "ζ = 1/2*": [45, 50, 63, 67, 73, 83, 95, 95, 96, 101, 110, 124, 128, 134, 154, 167, 170, 172, 193, 194, 199, 209, 210, 225, 247, 269, 302, 302, 322, 324, 378, 404, 412, 427, 433, 436], "ζ = 1": [43, 43, 52, 52, 67, 82, 82, 94, 94, 94, 113, 116, 116, 116, 134, 154, 157, 184, 190, 194, 198, 198, 230, 230, 237, 237, 290, 290, 302, 344, 400, 407, 409, 428, 428, 472]}, "(ζ, ζ, 0)": {"ζ = 0": [0, 0, 0, 69, 75, 82, 82, 87, 87, 114, 130, 130, 130, 131, 134, 137, 154, 174, 175, 184, 184, 187, 196, 203, 276, 297, 311, 346, 350, 350, 376, 379, 390, 422, 427, 432], "ζ = 1/4*": [37, 38, 61, 66, 74, 78, 82, 89, 101, 118, 119, 129, 134, 140, 153, 160, 173, 186, 186, 187, 190, 191, 207, 215, 257, 283, 297, 309, 313, 371, 379, 384, 408, 409, 431, 439], "ζ = 1/2": [57, 57, 59, 63, 68, 75, 78, 96, 113, 119, 121, 124, 136, 153, 174, 178, 188, 188, 192, 192, 208, 215, 215, 230, 256, 257, 264, 276, 296, 374, 377, 387, 397, 422, 432, 444]}, "(0, 0, ζ)": {"ζ = 0": [0, 0, 0, 69, 75, 82, 82, 87, 87, 114, 114, 130, 130, 132, 134, 137, 174, 175, 175, 180, 184, 184, 196, 203, 276, 276, 297, 346, 350, 350, 379, 379, 390, 427, 432, 446], "ζ = 1/2*": [26, 26, 64, 64, 64, 68, 95, 96, 96, 101, 101, 123, 124, 124, 133, 148, 165, 177, 177, 184, 192, 199, 209, 209, 263, 263, 300, 311, 311, 345, 394, 412, 412, 412, 422, 463], "ζ = 1": [43, 43, 52, 52, 67, 82, 82, 94, 94, 94, 113, 116, 116, 116, 134, 154, 157, 184, 190, 194, 198, 198, 230, 230, 237, 237, 290, 290, 302, 344, 400, 407, 409, 428, 428, 472]}}, "density_of_states": {"bin_width_cm-1": 25, "percent_of_modes": [0, 3, 10, 10, 10, 6, 8, 11, 7, 3, 4, 3, 4, 3, 1, 5, 5, 6, 1]}, "mean_frequency_cm-1": 206, "mean_frequency_by_element_cm-1": {"Ag": 147, "Hg": 92, "F": 249}, "debye_temperature_of_the_mean_frequency_K": 394, "widest_gap_cm-1": 0, "zero_point_energy_meV_per_atom": 38.2, "vibrational_free_energy_meV_per_atom": {"50 K": 38, "100 K": 34, "200 K": 16, "298 K": -12, "600 K": -138, "1000 K": -364}, "vibrational_entropy_J_per_K_mol_atoms": {"50 K": 3.7, "100 K": 10.8, "200 K": 22.7, "298 K": 31.3, "600 K": 47.8, "1000 K": 60.3}, "isochoric_heat_capacity_J_per_K_mol_atoms": {"50 K": 6.8, "100 K": 13.8, "200 K": 20.3, "298 K": 22.5, "600 K": 24.3, "1000 K": 24.7}, "isochoric_specific_heat_at_298_K_J_per_g_K": 0.352, "mean_on_site_force_constant_N_per_m": {"Ag": 213, "Hg": 128, "F": 83}, "rms_displacement_along_one_axis_at_298_K_Å": {"Ag": 0.098, "Hg": 0.092, "F": 0.126}, "rms_displacement_along_one_axis_at_0_K_Å": {"Ag": 0.04, "Hg": 0.034, "F": 0.068}, "rms_displacement_by_axis_at_298_K_Å": {"Ag": {"c": 0.086, "perpendicular to c": 0.104}, "Hg": {"c": 0.096, "perpendicular to c": 0.09}, "F": {"c": 0.13, "perpendicular to c": 0.124}}}, "structure": {"cell": {"a": 5.54, "c": 10.976}, "sites": [["Ag", "4d", 0, 0.5, 0], ["Hg", "4a", 0, 0, 0.25], ["F", "16l", 0.196, 0.696, 0.1307]], "relaxed_in": "r²SCAN", "starting_structure": "a calculated one, made by putting other elements into a structure from the Materials Project or the Crystallography Open Database and relaxing it with the learned potential PET-OMat"}, "ground_state": {"method": "r²SCAN", "program": "dft", "energy_above_hull_meV_per_atom": 0, "magnetic_order": "antiferromagnetic"}, "notes_on_the_results": {"notes": ["The zone's boundary is listed only where a wave doubles the cell. The softest mode there has 71% of its kinetic energy on Hg and 29% on F, and moves the atoms mostly perpendicular to c.", "The spectrum has no gap wider than 6 cm⁻¹.", "The forces are those of its calculated antiferromagnetic order at 0 K.", "The remaining notes are on the crystal's structure and ground state.", "Without a U, the gap in r²SCAN of a compound with moments on an open d shell can be several times too narrow."]}, "run_times": {"this_property": ["r²SCAN single point (24 atoms, 64 k-points, spin-polarised): 47 s on 4 vCPUs (Intel Xeon).", "r²SCAN single point, 27 runs (spin-polarised): from 9 s (24 atoms, 64 k-points) to 75 s (48 atoms, 32 k-points) on 16 vCPUs, summing to 12 min.", "PBEsol+U single point, 4 runs (24 atoms, spin-polarised): from 6 s (16 k-points, light settings) to 41 s (36 k-points) on 4 vCPUs, summing to 72 s.", "PBEsol+U search for the lowest filling of the orbitals, 2 runs (24 atoms, 8 k-points, spin-polarised, light settings): 5 to 17 s each on 4 vCPUs (Intel Xeon).", "PBEsol+U relaxation (24 atoms, 36 k-points, spin-polarised, 6 steps): 17 s on 4 vCPUs (AMD EPYC 9R45).", "PBEsol+U relaxation (24 atoms, 128 k-points, spin-polarised, 2 steps): 11 s on 16 vCPUs (AMD EPYC).", "PBEsol+U single point with band energies (24 atoms, 128 k-points, bands at 44 k-points, spin-polarised): 3 s on one H100 GPU.", "PBEsol+U single point with band energies, 2 runs (24 atoms, 128 k-points, spin-polarised): 18 s (bands at 10 k-points) and 66 s (bands at 27 k-points) on 4 vCPUs (Intel Xeon).", "PBEsol+U DFPT permittivity and Born charges with their ground state (24 atoms, 75 k-points, 144-point k-mesh for the field's response in a reduced basis, spin-polarised): 90 s on one H100 GPU.", "phonopy, phonon spectrum and thermal properties from given force constants (12 atoms): 4 s on 4 vCPUs (AMD EPYC).", "phonopy, phonon density of states from given force constants (12 atoms): 2 s on 4 vCPUs (AMD EPYC).", "phonopy, phonon dispersion from given force constants (12 atoms): 1 s on 4 vCPUs (Intel Xeon).", "Together these used 3.5 vCPU-hours and 94 s of an H100."]}}